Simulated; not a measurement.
{"formula": "Y3MnCo8", "space_group": "R3m", "property": "plasma frequency and Fermi velocity", "method": {"name": "r²SCAN", "program": "The DFT code and BoltzTraP2 26.3.1", "known_error": "In our tests on 28 metals, its plasma frequencies missed the measured ones by 13% in the median and were mostly too high, most of all in the magnets Fe and FeSn, at 1.7 and 2.6 times the measured."}, "notes": ["BoltzTraP2 interpolated the bands from 132 irreducible k-points. The sums over the Fermi surface are at 300 K, without spin–orbit coupling. The plasma frequency is Drude's, unscreened. All electrons are taken to have one mean free path λ, which isn't calculated. Correlations that make electrons heavier are left out.", "These are the figures of the magnetic order that is given, and can change much with that order.", "The remaining notes are on the crystal's structure and ground state.", "r²SCAN puts the magnetic metals Cr, Fe and Co too low in energy beside many of their compounds, so one that has been made can seem unstable, most of all where that element is among its competing phases.", "r²SCAN can give a metal moments that are too large, or that the real one lacks, and can choose the wrong order."], "structure": {"cell": {"a": 4.996, "c": 24.555}, "sites": [["Y", "3a", 0, 0, 0], ["Y", "3a", 0, 0, 0.1291], ["Y", "3a", 0, 0, 0.5088], ["Mn", "3a", 0, 0, 0.6289], ["Co", "3a", 0, 0, 0.3127], ["Co", "3a", 0, 0, 0.8167], ["Co", "9b", 0.1639, 0.8361, 0.9019], ["Co", "9b", 0.1689, 0.8311, 0.3966]], "relaxed_in": "r²SCAN", "starting_structure": "a calculated one from the Alexandria database"}, "values": {"plasma_frequency_eV": 2.85, "rms_fermi_velocity_1e5_m_per_s": 2.44, "resistivity_times_mean_free_path_1e-16_ohm_m2": 17.8, "lowest_plasma_frequency_eV": 2.39, "highest_plasma_frequency_eV": 3.06, "resistivity_times_mean_free_path_along_best_axis_1e-16_ohm_m2": 15.4, "resistivity_times_mean_free_path_along_worst_axis_1e-16_ohm_m2": 25.7, "spin_polarisation_of_current_percent": 39}, "ground_state": {"method": "r²SCAN", "program": "dft", "energy_above_hull_meV_per_atom": 52, "magnetic_order": "ferromagnetic"}, "notes_on_the_results": {"notes": ["The plasma frequency is 3.06 eV in the ab plane and 2.39 along c, with a root mean square of 2.85.", "The resistivity times λ is 15.4 × 10⁻¹⁶ Ω m² in the ab plane and 25.7 along c, with a harmonic mean of 17.8.", "The mean plasma frequency is 2.38 eV for the majority spin and 1.58 eV for the minority spin, which add in squares. In these sums the two spins have 0.18 and 0.59 states per eV and atom, with root-mean-square velocities of 4.17 and 1.54 × 10⁵ m/s. With one relaxation time, the current's spin polarisation is 39%, in favour of the majority spin."]}, "run_times": {"this_property": ["r²SCAN single point with band energies, 3 runs (12 atoms, 512 k-points, spin-polarised): from 31 s (bands at 58 k-points) to 80 s (bands at 320 k-points) on 16 vCPUs (AMD EPYC), summing to 2.7 min.", "BoltzTraP2, band interpolation and Boltzmann transport, 2 runs (12 atoms, 17 bands): 6 s (58 irreducible k-points) and 6 s (132 irreducible k-points) on 4 vCPUs (AMD EPYC).", "Together these used 44 vCPU-minutes."]}}